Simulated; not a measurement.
{"formula": "Rb4ThMo4O16", "space_group": "C2/c", "property": "point defect", "of": {"defect": "Mo on Th's site"}, "method": {"name": "r²SCAN supercell at one k-point, searched from several starting structures in PBEsol, relaxed in VASP, given its energies by single points in our DFT code, corrected for its size, and set against HSE06's band edges", "program": "VASP 6.6.1 for the supercells' structures, with our DFT code for their energies, our DFT code for the band edges and the permittivity, and pydefect 0.10.1 for the correction", "known_error": "This sort of defect wasn't checked systematically, but donors' levels deeper than 0.1 eV were 0.4 eV from measured ones on average, and anion vacancies' 0.6 eV; formation energies were 0.5 eV off for Schottky and Frenkel pairs, nearly all in halides, and a like calculation of neutral oxygen vacancies was 0.8 eV off. All those tests but the oxygen vacancies' had VASP's energies for the supercells, and not our DFT code's. The cells weren't relaxed again in our DFT code, which would usually change the energies only slightly. A capture's relaxation and emission peak are more sensitive to that."}, "notes": ["Charges from +2 to −2 were calculated, in a supercell of 100 atoms whose images lie 12.8 Å apart. There, at one mean-value k-point, away from Γ, VASP relaxed 24 defect structures with PBEsol, and then, with r²SCAN, the best at each charge that the defect held. A relaxation stops, often at its first step in the second functional, once it is predicted to gain under 4 meV more in the first or 8 meV in the second, and that gain is counted. One that runs out of steps may have up to 50 meV left. The size correction (after Kumagai and Oba) uses a static permittivity of 7.3 to 10.3 by axis.", "The remaining notes are on the crystal's structure and ground state.", "In a wide-gap oxide of Ti, V, Nb, Ta, Mo or W, the gap in r²SCAN is typically 0 to 15% below the measured edge of absorption, by our tests."], "caution": "Some of these results are doubtful; see the notes after them.", "values": {"host_band_gap_eV": 5.15, "stable_charges": [2, 1, 0, -1, -2], "transition_levels": [{"charges": "+2/+1", "above_valence_band_eV": 2.07, "below_conduction_band_eV": 3.08}, {"charges": "+1/0", "above_valence_band_eV": 2.93, "below_conduction_band_eV": 2.22}, {"charges": "0/-1", "above_valence_band_eV": 3.87, "below_conduction_band_eV": 1.28}, {"charges": "-1/-2", "above_valence_band_eV": 4.94, "below_conduction_band_eV": 0.2}], "formation_energy_with_fermi_level_at_valence_band_top_eV": {"+2": -3.44, "+1": null, "0": 1.56, "-1": 5.42, "-2": 10.37}, "formation_energy_with_fermi_level_in_mid_gap_eV": null, "growth_for_these_energies": {"favours_the_defect": "most", "chemical_potentials_from_elements_at_0_K_eV": {"Mo": null, "Th": null}, "in_equilibrium_with": null}, "opposite_growth": {"chemical_potentials_from_elements_at_0_K_eV": {"Mo": -5.53, "Th": -10.38}, "in_equilibrium_with": ["O₂ gas at 1000 K and 1 bar", "solid Rb₈ThMo₆O₂₄ from the Materials Project", "solid ThO₂ from the Materials Project"], "adds_to_formation_energy_eV": 1.83}, "unpaired_electrons": {"+2": 0, "+1": 1, "0": 2, "-1": 3, "-2": 2}, "capture_of_a_carrier": {"charge_before": 0, "captures": "hole", "zero_phonon_line_eV": 2.93, "relaxation_energy_eV": 0.77, "mean_phonon_energy_meV": 89, "huang_rhys_factor": null, "classical_barrier_to_nonradiative_capture_eV": 1.5, "emission_peak_if_radiative_eV": 2.15, "emission_width_at_300_K_eV": 0.64}}, "structure": {"cell": {"a": 26.921, "b": 6.39, "c": 11.408, "beta": 114.05}, "sites": [["Rb", "8f", 0.1106, 0.2483, 0.2058], ["Rb", "8f", 0.2253, 0.2523, 0.6494], ["Th", "4e", 0, 0.7475, 0.25], ["Mo", "8f", 0.0509, 0.2453, 0.474], ["Mo", "8f", 0.1637, 0.2176, 0.9182], ["O", "8f", 0.0027, 0.0535, 0.381], ["O", "8f", 0.0318, 0.362, 0.5919], ["O", "8f", 0.0554, 0.4408, 0.3678], ["O", "8f", 0.0911, 0.1583, 0.8393], ["O", "8f", 0.114, 0.1328, 0.5546], ["O", "8f", 0.1806, 0.4221, 0.8389], ["O", "8f", 0.1834, 0.2852, 0.0804], ["O", "8f", 0.1976, 0.01, 0.4051]], "relaxed_in": "r²SCAN", "starting_structure": "a measured one from the Crystallography Open Database"}, "ground_state": {"method": "r²SCAN", "program": "our DFT code", "energy_above_hull_meV_per_atom": 0, "magnetic_order": "none"}, "notes_on_the_results": {"notes": ["Aligned by the mean electrostatic potential, HSE06's valence-band top lies 0.71 eV below r²SCAN's, and its conduction-band bottom 0.37 eV above r²SCAN's, whose gap is 4.06 eV with the supercell's settings. These values leave out spin–orbit coupling, which hardly changes the ground state's gap. Unless it is said below, a deep level stays put while those edges move, so its depth changes by that edge's shift.", "The formation energies and levels are from single points in our DFT code with r²SCAN, at the same k-point, on the structures that VASP relaxed: the perfect cell's and the defect's at charges of +2, +1, 0, −1 and −2. The elements' energies are our DFT code's too, as the chemical potentials are. The structures, the spins, the orbitals that decide which states count and the relaxation that follows a capture are VASP's. So are r²SCAN's own gap and band edges above, and the energy by which the perfect crystal traps a carrier, which therefore compares only roughly with the energies here.", "At a charge of +2, it has 6 O at 1.78 to 2.08 Å, where Th had 8 O at 2.32 to 2.50 Å (of which 2 O are now 3.27 to 3.32 Å away), and lies 0.5 Å off the site, and 3 O atoms have moved 0.7 to 1.0 Å towards the defect's site. At a charge of +1, with one unpaired electron and 79% of the atoms' spin on one Mo, it has 6 O at 1.85 to 2.09 Å, where Th had 8 O at 2.32 to 2.50 Å (of which 2 O are now 3.29 Å away), and lies 0.5 Å off the site, and 8 O atoms have moved 0.5 to 0.7 Å off their sites. At a charge of 0, with two unpaired electrons and 83% of the atoms' spin on one Mo, it has 6 O at 1.93 to 2.11 Å, where Th had 8 O at 2.32 to 2.50 Å (of which 2 O are now 3.31 to 3.34 Å away), and lies 0.5 Å off the site. At a charge of −1, with three unpaired electrons and 80% of the atoms' spin on one Mo, it has 6 O at 2.06 to 2.15 Å, where Th had 8 O at 2.32 to 2.50 Å (of which 2 O are now 3.39 Å away), and lies 0.5 Å off the site. At a charge of −2, with two unpaired electrons and 79% of the atoms' spin on one Mo, it has 6 O at 2.06 to 2.09 Å, where Th had 8 O at 2.32 to 2.50 Å (of which 2 O are now 3.30 to 3.73 Å away), and lies 0.5 Å off the site, and 3 O atoms have moved 0.9 to 1.1 Å off their sites.", "At a charge of 0 the defect can capture a hole from the valence-band top, which frees 2.93 eV. The atoms then move, by 4.3 amu^½ Å in mass-weighted distance, and give 0.77 eV to phonons, so the emission peaks at 2.15 eV. Of that relaxation, 0.33 eV is the correction for the cell's size, mostly for the ions' polarisation beyond it. The motion and its forces are only those within the cell. By the forces that set off that motion, the phonons' mean energy is 89 meV, and so the Huang–Rhys factor is 8.7. That makes the band 0.62 eV wide at half its height in the cold, and 0.64 eV at 300 K. The two states' parabolas cross 1.5 eV up, which is the classical barrier to capture without light. Any error in HSE06's gap passes into these energies. Stiff modes rule the phonons' mean energy, and far softer ones the atoms' motion, so that Huang–Rhys factor can't be trusted. This isn't the light of a transition within Mo's own d or f shells, which wasn't calculated. The hole is taken from its band's edge, though by this method it first traps itself in this crystal, by 0.89 eV, which would lower the zero-phonon line by as much. In our tests in GaN, this method's emission peaks were 0.15 to 0.9 eV too low.", "Where Mo has a partly filled d or f shell, its levels are less sure, since r²SCAN misplaces such a shell. That near the conduction-band bottom, and at so high a charge, (−1/−2) may not lie in the gap at all, given the error of the correction for the cell's size.", "O₂ is taken as no richer than at 1000 K and 1 bar, and all else is at 0 K. With the Fermi level near enough to the valence-band top its energy is below zero, so it would form until it had pushed the Fermi level back.", "The level (−1/−2) lies inside r²SCAN's own conduction band, and would leave the gap if it moved with that edge to HSE06's. By this method, the last electron at a charge of −2 is bound hardly more deeply, if at all, than one that traps itself in the perfect crystal, which gains 1.05 eV with its self-interaction avoided. So it may belong or pass to the host, and that charge may not be stable. Each charge's spin was chosen at a k-point that splits degenerate levels, and in PBEsol unless another came close there, so a higher one may be the true one. Only the nearest neighbours are listed, so longer bonds may be left out. In such a compound of Mo, HSE06's gap may be too wide as well as too narrow, and the levels' depths err with it. The edges' error also passes into the formation energies of charged states, and of those with a shallow or localised carrier.", "A further or more stable competing phase may rule out the chemical potentials that this study found for its formation energies, so those potentials aren't given. That would shift all its formation energies alike, by up to some tenths of an eV, so some of them aren't given. The transition levels don't depend on the chemical potentials."]}, "run_times": {"this_property": ["Our DFT code, r²SCAN single point (50 atoms, 15 k-points): 12 s on 16 vCPUs (AMD EPYC).", "Our DFT code, HSE06 single point with band energies (50 atoms, 9 k-points, bands at 4 k-points): 6.1 min on 32 vCPUs (AMD EPYC).", "Our DFT code, r²SCAN single point with band energies (50 atoms, 36 k-points, bands at 4 k-points): 22 s on 16 vCPUs (AMD EPYC).", "Our DFT code, r²SCAN DFPT Γ-point phonons, permittivity and Born charges with their ground state (50 atoms, 15 k-points, further k-points of its own for the field's response): 4.4 min on 16 vCPUs (AMD EPYC).", "pydefect, finite-size charge corrections, 23 runs: 2 to 3 s each on 4 vCPUs, summing to 52 s.", "Our DFT code, r²SCAN single point, 6 runs (100 atoms, 1 k-point): from 82 s (charged cell) to 3.2 min (spin-polarised, charged cell) on 4 vCPUs (Intel Xeon), summing to 14 min.", "Its runs, timed or not, include those on the perfect crystal, and any on an element, but not those behind its hull of competing phases."]}}